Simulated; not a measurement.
{"formula": "Ba2LaInTe5", "space_group": "Cmc2_1", "property": "spontaneous polarisation and its reversal", "method": {"name": "r²SCAN+rVV10, with a search for a non-polar structure from which the Berry phase could be followed, at 0 K", "program": "The DFT code, with our own scripts for that search", "known_error": "In our tests on eight crystals a second program repeated the reference's energy within about 4 meV per atom, but those references all had sound paths to their crystals, and lay less than 200 meV per atom above them."}, "notes": ["The reference was relaxed with its symmetry held, and is given with its own axes, origin and order of sites.", "The search went on to far references, which take a large shear, or a shift of over 1.2 Å for some atom or 0.56 Å as a root mean square.", "Of two far references that were found, DFT was given only the one that a learned potential, PET-OMat, chose after relaxing each itself. No value here is the potential's.", "References were sought only in the crystal's primitive cell. An antipolar order that needs a larger cell wasn't tried, and could lie far lower, even below the crystal.", "The values leave out spin–orbit coupling.", "The remaining notes are on the crystal's structure and ground state.", "Without spin–orbit coupling, a narrow gap in r²SCAN+rVV10 of a compound of Sb, Te, Hg or Tl can be too wide as well as too narrow.", "With spin–orbit coupling a gap in r²SCAN+rVV10 is usually too narrow, so it needn't be nearer the real one than the gap without."], "caution": "Some of these results are doubtful; see the notes after them.", "structure": {"cell": {"a": 4.631, "b": 20.497, "c": 14.202}, "sites": [["Ba", "4a", 0, 0.1173, 0], ["Ba", "4a", 0, 0.1267, 0.3629], ["La", "4a", 0, 0.2083, 0.664], ["In", "4a", 0, 0.4439, 0.2479], ["Te", "4a", 0, 0.0449, 0.6323], ["Te", "4a", 0, 0.2929, 0.0118], ["Te", "4a", 0, 0.3129, 0.3241], ["Te", "4a", 0, 0.3604, 0.6796], ["Te", "4a", 0, 0.496, 0.9203]], "relaxed_in": "r²SCAN+rVV10", "starting_structure": "a calculated one from the Alexandria database"}, "values": {"spontaneous_polarisation_μC_per_cm2": null, "switching_barrier_upper_bound_meV_per_atom": null, "polar_well_depth_upper_bound_meV_per_atom": null, "ideal_switching_field_upper_bound_MV_per_cm": null, "reference_energy_above_the_crystal_meV_per_atom": 132, "reference_structure": {"space_group": "Cmcm", "cell": {"a": 4.87, "b": 20.939, "c": 13.16}, "sites": [["Ba", "8f", 0, 0.3946, 0.0607], ["La", "4c", 0, 0.7227, 0.25], ["In", "4c", 0, 0.0952, 0.25], ["Te", "4a", 0, 0, 0], ["Te", "4c", 0, 0.5324, 0.25], ["Te", "4c", 0, 0.866, 0.25], ["Te", "8f", 0, 0.1963, 0.0919]]}}, "ground_state": {"method": "r²SCAN+rVV10", "program": "dft", "energy_above_hull_meV_per_atom": 0, "magnetic_order": "none"}, "notes_on_the_results": {"notes": ["No polarisation or barrier is given. The reference is a non-polar structure halfway to the reversed crystal, but it has no gap, or one under 0.15 eV, in r²SCAN+rVV10 (whose gaps are usually too narrow). Each atom is taken straight to a nearby place of its kind in the reversed copy, so routes on which a group turns far, and most on which layers slide, aren't tried.", "With no path to it, a reference this high says little of how firmly the crystal is polar, and no depth is given for the polar well.", "A far one, in space group C2/c, lies 184 meV per atom above the crystal. It gives no polarisation, since it has no gap, or one under 0.15 eV, in r²SCAN+rVV10 (whose gaps are usually too narrow)."]}, "run_times": {"this_property": ["r²SCAN+rVV10 relaxation, 7 runs (18 atoms): from 28 s (81 k-points, 5 steps) to 98 s (180 k-points, 7 steps) on 16 vCPUs (AMD EPYC), summing to 6.2 min.", "r²SCAN+rVV10 single point with band energies, 3 runs (18 atoms, 40 k-points): from 21 s (bands at 28 k-points) to 30 s (bands at 67 k-points) on 16 vCPUs (AMD EPYC), summing to 75 s.", "The learned potential PET-OMat, screening of polarisation-switching paths (18 atoms, 2 paths): 31 s on 4 vCPUs (AMD EPYC).", "Together these used 2.0 vCPU-hours."]}}